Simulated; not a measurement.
{"series": "Loss of Et from BEtZ2 as a radical, in the gas", "what_changes": "the ligand Z, which stays", "about": "These values are gathered from the members' own records, and the series may have further members that aren't given here. A pair of members is compared in the methods that have both. The methods disagree on it if two put it in opposite orders, each by more than any stated margin, and it's otherwise too close to tell if one is within that margin. Signs are counted likewise. A percentage is null where the mean size is within the margin. Agreement between methods doesn't show that they're right.", "quantities": [{"quantity": "the reaction's enthalpy at 298 K, in kJ/mol", "methods_and_checks": ["Single points, in Gaussian bases, on PBE0-D3(BJ) structures, with shared vibrational and spin–orbit terms. CCSD(T) is in a triple-zeta basis, with MP2's correction to quadruple zeta. A member may never have been made. The check that follows covers only the members that are marked as within it. On 36 measured main-group bond enthalpies (nearly all to H, halogens or alkyls, and none of them to Ga or In), ωB97M-V is off by a mean of 10 kJ/mol (3.1%), and passes the marks that were set beforehand."], "members": [{"member": "BH2Et (Z = H)", "ωB97M-V": 433.9, "PBE0-D3(BJ)": 417.3, "r²SCAN-D4": 396.8, "ωB97M(2)": 431.3, "CCSD(T)": 421.9}, {"member": "BMe2Et (Z = Me)", "ωB97M-V": 423.4, "PBE0-D3(BJ)": 402.3, "r²SCAN-D4": 381.4, "ωB97M(2)": 423.2, "CCSD(T)": 416.3}, {"member": "BEt3 (Z = Et)", "ωB97M-V": 423.4, "PBE0-D3(BJ)": 401.4, "r²SCAN-D4": 381.8, "ωB97M(2)": 422.0, "CCSD(T)": 415.5}, {"member": "BEtCl2 (Z = Cl)", "ωB97M-V": 437.3, "PBE0-D3(BJ)": 415.3, "r²SCAN-D4": 392.1, "ωB97M(2)": 436.2, "CCSD(T)": 426.7}], "agreement": {"margin": 4.0, "all methods": {"on_each_member's_sign": {"agree": 4, "disagree": 0}, "on_each_pair's_order": {"agree": 4, "disagree": 1, "too_close_to_tell": 1}}, "PBE0-D3(BJ) against ωB97M-V": {"on_each_member's_sign": {"agree": 4, "disagree": 0}, "on_each_pair's_order": {"agree": 4, "disagree": 0, "too_close_to_tell": 2}, "mean_difference": -20.4, "mean_absolute_difference_as_percent_of_the_mean_size": 4.8, "mean_absolute_difference_in_changes_between_members_as_percent_of_their_mean_size": 32.8}, "r²SCAN-D4 against ωB97M-V": {"on_each_member's_sign": {"agree": 4, "disagree": 0}, "on_each_pair's_order": {"agree": 4, "disagree": 0, "too_close_to_tell": 2}, "mean_difference": -41.5, "mean_absolute_difference_as_percent_of_the_mean_size": 9.7, "mean_absolute_difference_in_changes_between_members_as_percent_of_their_mean_size": 47.3}, "ωB97M(2) against ωB97M-V": {"on_each_member's_sign": {"agree": 4, "disagree": 0}, "on_each_pair's_order": {"agree": 4, "disagree": 0, "too_close_to_tell": 2}, "mean_difference": -1.32, "mean_absolute_difference_as_percent_of_the_mean_size": 0.3, "mean_absolute_difference_in_changes_between_members_as_percent_of_their_mean_size": 14.4}, "CCSD(T) against ωB97M-V": {"on_each_member's_sign": {"agree": 4, "disagree": 0}, "on_each_pair's_order": {"agree": 4, "disagree": 0, "too_close_to_tell": 2}, "mean_difference": -9.4, "mean_absolute_difference_as_percent_of_the_mean_size": 2.2, "mean_absolute_difference_in_changes_between_members_as_percent_of_their_mean_size": 33.3}}}, {"quantity": "the length of the bond that breaks, in Å", "methods_and_checks": ["Relaxed in PBE0-D3(BJ), in the DFT code. On 33 measured gas-phase bond lengths, PBE0-D3(BJ) is off by a mean of 0.009 Å (0.5%), and passes the marks that were set beforehand."], "members": [{"member": "BH2Et (Z = H)", "PBE0-D3(BJ)": 1.548}, {"member": "BMe2Et (Z = Me)", "PBE0-D3(BJ)": 1.571}, {"member": "BEt3 (Z = Et)", "PBE0-D3(BJ)": 1.572}, {"member": "BEtCl2 (Z = Cl)", "PBE0-D3(BJ)": 1.556}]}]}